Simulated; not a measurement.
{"formula": "BiAl2Se4", "space_group": "P4/nnc", "property": "point defect", "of": {"defect": "I on Se's site"}, "method": {"name": "DD-RSH-CAM supercell at one k-point, with the atoms held where r²SCAN+rVV10 left them after a search in PBEsol, and corrected for its size", "program": "VASP 6.6.1, with our DFT code for the band gap and the permittivities, and pydefect 0.10.1 for the correction", "known_error": "Seventeen donors' levels were 0.19 eV from measured ones on average, but the six deeper than 0.1 eV were 0.4 off and the worst 1.7."}, "notes": ["Charges from +1 to −1 were calculated, in a supercell of 56 atoms whose images lie 11.0 Å apart. There, at one mean-value k-point, away from Γ, VASP relaxed ten defect structures with PBEsol, and then, with r²SCAN+rVV10, the best at each charge that the defect held. A relaxation stops, often at its first step in the second functional, once it is predicted to gain under 4 meV more in the first or 8 meV in the second, and that gain is counted. One that runs out of steps may have up to 50 meV left. The size correction (after Kumagai and Oba) uses a static permittivity of 8.7 to 17.3 by axis.", "VASP then ran DD-RSH-CAM on four of the defect's structures and on the perfect cell, with the atoms held. Those are the states that were stable in r²SCAN or might become so, and the hybrid hasn't tested any other charge. The valence-band top is the perfect cell's highest level, moved by r²SCAN's step from its k-point to the true top, and the gap of 3.3 eV is DD-RSH-CAM's by our DFT code. These values leave out spin–orbit coupling, which narrows the ground state's gap by 0.87 eV. DD-RSH-CAM's share of exact exchange falls from 100% at short range to 14% at long range, which is the inverse of the crystal's electronic permittivity, and is half way between at 0.4 Å.", "Only the nearest neighbours are listed, so longer bonds may be left out.", "The remaining notes are on the crystal's structure and ground state.", "Without spin–orbit coupling, the gap in r²SCAN+rVV10 of a compound of Pb, Bi or Po can be far wider than the real one, as it is in PbTe and Bi₂Te₃.", "With spin–orbit coupling a gap in r²SCAN+rVV10 is usually too narrow, so it needn't be nearer the real one than the gap without."], "caution": "The crystal's structure or ground state is in some doubt; see the notes after the results.", "values": {"host_band_gap_eV": 3.3, "stable_charges": [1, -1], "transition_levels": [{"charges": "+1/-1", "above_valence_band_eV": 2.54, "below_conduction_band_eV": 0.76}]}, "structure": {"origin_choice": 2, "cell": {"a": 7.793, "c": 12.445}, "sites": [["Bi", "4e", 0.25, 0.25, 0.1235], ["Al", "4c", 0.25, 0.75, 0.75], ["Al", "4d", 0.25, 0.75, 0], ["Se", "16k", 0.0785, 0.5893, 0.1253]], "relaxed_in": "r²SCAN+rVV10", "starting_structure": "a calculated one from the Materials Project"}, "ground_state": {"method": "r²SCAN+rVV10", "program": "our DFT code", "energy_above_hull_meV_per_atom": 0, "magnetic_order": "none"}, "notes_on_the_results": {"notes": ["As the Fermi level rises through the gap, the defect's charge goes from +1 to −1. (+1/−1) lies 2.54 eV above the valence-band top and 0.76 eV below the conduction-band bottom. It takes more than one electron at once (negative U), and there the charge 0 lies 0.16 eV higher.", "Counting from the valence-band top, the study from r²SCAN+rVV10's energies, in HSE06's gap of 3.0 eV, has (+1/0) at 2.25 eV; (0/−1) unsettled at 2.38 eV. That puts (+1/0) 0.77 eV below HSE06's conduction-band bottom. That study's energy at a charge of 0 isn't plain r²SCAN's, whose self-interaction tends to spread a carrier. The trapped electron's energy is taken from its orbital, as calculated in the same structure without that carrier.", "At a charge of +1, it has 2 Al at 2.69 Å, where Se had 2 Al at 2.40 Å. At a charge of −1, it has 2 Al at 2.65 to 3.16 Å, where Se had 2 Al at 2.40 Å, and lies 1.1 Å off the site, and one Bi atom has moved 0.9 Å towards the defect's site.", "With self-interaction taken out, the study in r²SCAN traps an electron 0.77 eV from the conduction-band bottom, at a charge of 0. Methods can differ by half an eV or more on such a carrier, even on one structure.", "The remaining notes are on the crystal's structure and ground state.", "The ground state's band edges weren't searched for again with spin–orbit coupling, so its gap with that may be too wide."]}, "run_times": {"this_property": ["Our DFT code, r²SCAN DFPT permittivity and Born charges with their ground state (28 atoms, 36 k-points, further k-points of its own for the field's response): 85 s on 4 vCPUs (AMD EPYC 9R45).", "Our DFT code, RPA@r²SCAN dielectric matrix at one q-point with its ground state (28 atoms, 1 k-point, 3,153 empty bands, 100 eV screening cutoff): 2.2 min on 16 vCPUs (AMD EPYC).", "Our DFT code, DD-RSH-CAM single point (28 atoms, 18 k-points): 2.9 min on 32 vCPUs (AMD EPYC).", "Our DFT code, DD-RSH-CAM's screened stand-in single point with band energies (28 atoms, 18 k-points, bands at 4 k-points): 4.1 min on 32 vCPUs (AMD EPYC).", "Our DFT code, r²SCAN single point (28 atoms, 18 k-points): 23 s on 4 vCPUs (AMD EPYC).", "Our DFT code, r²SCAN single point (28 atoms, 75 k-points): 14 s on 16 vCPUs (AMD EPYC).", "Our DFT code, r²SCAN single point with band energies, 6 runs (28 atoms, 18 k-points): from 11 s (bands at 8 k-points) to 19 s (bands at 30 k-points) on 16 vCPUs (AMD EPYC), summing to 1.7 min.", "Our DFT code, r²SCAN single point with band energies (28 atoms, 32 k-points, bands at 4 k-points): 33 s on 4 vCPUs (AMD EPYC).", "Our DFT code, HSE06 single point with band energies (28 atoms, 18 k-points, bands at 5 k-points): 3.6 min on 32 vCPUs (AMD EPYC).", "Our DFT code, r²SCAN DFPT Γ-point phonons, permittivity and Born charges with their ground state (28 atoms, 36 k-points, further k-points of its own for the field's response): 2.7 min on 16 vCPUs (AMD EPYC).", "pydefect, finite-size charge corrections, 27 runs: 2 to 5 s each on 4 vCPUs, summing to 83 s.", "Its runs, timed or not, include those on the perfect crystal, and the semilocal search for the defect's structures."]}}